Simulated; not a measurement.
{"formula": "La2MnAl3", "space_group": "P6_3/mmc", "property": "electric field gradients and quadrupole couplings", "method": {"name": "r²SCAN", "program": "dft", "known_error": "In our tests on 74 crystals, none a known magnet or with a U, 83 quadrupole couplings lay typically 10% from the measured ones, but small ones can be far off, and in four salts with nearly degenerate d orbitals Fe's Mössbauer splittings were mostly 1.6 to 3 times too large."}, "notes": ["The gradients are for atoms at rest. Vzz is the tensor's principal value of largest size. A coupling is the size of eQVzz/h, for the isotope's tabulated quadrupole moment Q (Stone, IAEA, INDC(NDS)-0833, 2021).", "The remaining notes are on the crystal's structure and ground state.", "r²SCAN can give a metal moments that are too large, or that the real one lacks, and can choose the wrong order."], "caution": "Some of these results are doubtful; see the notes after them.", "structure": {"cell": {"a": 5.862, "c": 9.026}, "sites": [["La", "4f", "1/3", "2/3", 0.0702], ["Mn", "2a", 0, 0, 0], ["Al", "6h", 0.8354, 0.6708, 0.25]], "relaxed_in": "r²SCAN", "starting_structure": "a calculated one from the Alexandria database"}, "values": {"sites": {"La": {"Vzz_1e21_V_per_m2": 14.7, "asymmetry": 0.09, "isotope": "139La", "quadrupole_coupling_size_MHz": 73.3, "highest_NQR_line_MHz": 15.7}, "Mn": {"Vzz_1e21_V_per_m2": -0.79, "asymmetry": 0.32, "isotope": "55Mn", "quadrupole_coupling_size_MHz": 6.31, "highest_NQR_line_MHz": 1.86}, "Al": {"Vzz_1e21_V_per_m2": 1.59, "asymmetry": 0.99, "isotope": "27Al", "quadrupole_coupling_size_MHz": 5.65, "highest_NQR_line_MHz": 1.5}}}, "ground_state": {"method": "r²SCAN", "program": "dft", "energy_above_hull_meV_per_atom": 0, "magnetic_order": "antiferromagnetic"}, "notes_on_the_results": {"notes": ["By Löwdin's projections, Al's p orbital along the axis of Vzz holds 0.68 electrons, and the two across it 0.83 each on average. These counts move charge from anions to cations, so they compare only between sites with like neighbours, and to about 0.03 electron. In our tests an imbalance of under 0.2 electron followed the gradient poorly.", "At La and Mn, a coarser mesh of k-points may change the gradient by up to a quarter, or by 0.04 × 10²¹ V/m² where it is small.", "The gradients are those of the magnetic state, whose order, uneven filling of the orbitals or slight distortion can give a site a gradient or an asymmetry that the structure's symmetry forbids. Where it makes a site's atoms differ, the largest is given. Vzz runs from ±1.48 to 1.59 at Al. An NQR line leaves out the hyperfine field of that order, which would split it.", "Where the asymmetry is near 1, Vzz's sign and axis say little."]}, "run_times": {"this_property": ["r²SCAN single point with electric field gradients, 2 runs (24 atoms, spin-polarised): 31 s (168 k-points) and 79 s (360 k-points) on 16 vCPUs (AMD EPYC).", "r²SCAN single point (24 atoms, 300 k-points, spin-polarised): 73 s on 16 vCPUs (AMD EPYC).", "Together these used 49 vCPU-minutes."]}}